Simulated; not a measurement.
{"formula": "Pb2MgUO6", "space_group": "P2_1/c", "property": "Bader charges", "method": {"name": "r²SCAN, with Bader's analysis of the density", "program": "our DFT code", "known_error": "In our tests on over 100 crystals, our DFT code's and VASP's mean charges of an element differed by 0.01 e in the median, and by about 0.3 e at most, in perchlorates, where our DFT code's match a calculation with all the electrons."}, "notes": ["Sites are numbered by element in the order of the structure's list, and are given only where an element's atoms differ by 0.05 e or more.", "A Bader charge is not an oxidation state: in a salt it's usually smaller, and in an alloy it also counts how the atoms share the space.", "Our own script averages the atoms' charges, and gives any maximum of the density on a bond between two like atoms of a non-metal or metalloid to those atoms.", "The values leave out spin–orbit coupling.", "The remaining notes are on the crystal's structure and ground state.", "Where empty 5f levels set the gap, that in r²SCAN can be far narrower than a hybrid functional's, and we haven't tested it against measurement.", "With spin–orbit coupling a gap in r²SCAN is usually too narrow, so it needn't be nearer the real one than the gap without."], "caution": "The crystal's structure or ground state is in some doubt; see the notes after the results.", "values": {"mean_charges_e": {"Pb": 1.4, "Mg": 1.77, "U": 2.92, "O": -1.25}, "charges_of_unlike_sites_e": {"O1": -1.28, "O2": -1.24, "O3": -1.22}, "mean_basin_volumes_Å3": {"Pb": 20.4, "Mg": 4.8, "U": 13.7, "O": 13.7}}, "structure": {"cell": {"a": 5.784, "b": 5.813, "c": 10.135, "beta": 124.03}, "sites": [["Pb", "4e", 0.2256, 0.0373, 0.7414], ["Mg", "2a", 0, 0, 0], ["U", "2d", 0.5, 0, 0.5], ["O", "4e", 0.1831, 0.0218, 0.2481], ["O", "4e", 0.2226, 0.7, 0.0196], ["O", "4e", 0.3253, 0.2154, 0.028]], "relaxed_in": "r²SCAN", "starting_structure": "a calculated one from the Materials Project"}, "ground_state": {"method": "r²SCAN", "program": "our DFT code", "energy_above_hull_meV_per_atom": 40, "magnetic_order": "none"}, "notes_on_the_results": {"notes": ["The remaining notes are on the crystal's structure and ground state.", "Started from a learned potential's guess instead, DFT relaxes the crystal into another form, with space group C2/m and 14.14 Å³ per atom, which is 5 meV per atom lower."]}, "run_times": {"this_property": ["Our DFT code, r²SCAN single point with Bader charges (20 atoms, 150 k-points): 14 s on 16 vCPUs (AMD EPYC)."]}}